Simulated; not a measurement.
{"formula": "CrTe2", "space_group": "P6_3mc", "property": "magnetic ground state among collinear orders", "method": {"name": "r²SCAN+rVV10", "program": "dft", "known_error": "On metals of V to Ni other than oxides and halides in our tests, it told rightly whether a magnet has a net moment or is an antiferromagnet in 82 of 96, made strong magnets' net moments 14% too large on average, and gave moments to 13 of 22 that have no magnetic order. Its competing phases and elements may have used any of our builds. Put on one zero, their energies agreed within 0.13 meV per atom in nine of ten, but about one magnetic run in fifty ended in another state."}, "notes": ["The moments are spins alone, and a site's is that within a sphere whose radius is about 0.4 of its atom's shortest bond.", "A label such as Te2 counts that element's sites, in the structure's order.", "The values with spin–orbit coupling rest on a further run, with no atom moved and the spins started along c. All the others leave it out.", "The polarisation is averaged over about 0.1 eV.", "Moments that are too large can reverse the polarisation's sign, as they do in iron.", "In our tests, without rVV10, r²SCAN made most magnetic metals' net moments too large, a few by over half. A weak moment can be several times too large, and even a large one may not be real.", "r²SCAN's large moments on Cr made several metals' volumes over 5% too large in our tests."], "caution": "Some of these results are doubtful; see the notes after them.", "structure": {"cell": {"a": 3.806, "c": 12.603}, "sites": [["Cr", "2b", "1/3", "2/3", 0], ["Te", "2a", 0, 0, 0.1245], ["Te", "2b", "1/3", "2/3", 0.3762]], "relaxed_in": "r²SCAN+rVV10", "starting_structure": "a calculated one from the Open Quantum Materials Database"}, "values": {"magnetic_order": "ferromagnetic", "kind_of_order_is_decided_in_this_method": false, "net_moment_μB_per_formula_unit": 2.56, "magnetisation_T": 0.38, "site_moments_μB": {"Cr": 2.96, "Te2": -0.19, "Te1": -0.19}, "spin_polarisation_at_fermi_level_percent": 30, "with_spin_orbit": {"sizes_of_spin_moments_μB": {"Cr": 2.96, "Te": 0.2}, "net_spin_moment_μB_per_formula_unit": 2.54}, "without_it_on_the_same_k_points": {"sizes_of_spin_moments_μB": {"Cr": 2.95, "Te": 0.2}, "net_spin_moment_μB_per_formula_unit": 2.51}, "list_of_orders": [{"order": "parallel spins", "energy_meV_per_magnetic_atom": 0}, {"order": "spins opposed in none of the Cr–Cr pairs at 3.80 Å, none at 6.58 Å and half at 6.69 Å", "energy_meV_per_magnetic_atom": 2.9}, {"order": "spins opposed in none of the Cr–Cr pairs at 3.80 Å, none at 6.58 Å and all at 6.69 Å", "energy_meV_per_magnetic_atom": 10.4}, {"order": "spins opposed in 1/3 of the Cr–Cr pairs at 3.80 Å, 1/3 at 6.58 Å and half at 6.69 Å", "energy_meV_per_magnetic_atom": 39}]}, "measured": ["Measured on CrTe2 (P-3m1): saturation moment per atom 0.5667 μB.", "Measured on CrTe2 (P-3m1): saturation moment per atom 0.7 μB (magnetisation)."], "ground_state": {"method": "r²SCAN+rVV10", "program": "dft", "energy_above_hull_meV_per_atom": 29}, "notes_on_the_results": {"notes": ["By their coarse meshes of k-points, the list's energies can be several meV off.", "The crystal's relaxation began in space group Pmn2_1 with 12 atoms in the primitive cell, and ended within 0.03 Å of the higher symmetry of space group P6_3mc.", "Another structure of this formula, one from the Materials Project in space group P-3m1, lies 11 meV per atom below the crystal.", "The magnetic order is undecided, since the lowest states are too close to rank with confidence. One of them has opposed spins and no net moment, and the values are for another.", "This is the lowest state found from 15 collinear starts. The list's distances and energies, per Cr, are from rougher runs with fewer k-points, on the structure relaxed from parallel spins. With the two compared states relaxed and with the full k-points, the best other state lies 0.8 meV per Cr higher. The list leaves out further states, from +53 up."]}}